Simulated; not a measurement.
{"formula": "NaEuVO4", "space_group": "Cmcm", "property": "band gap", "method": {"name": "HSE06, without phonons or spin–orbit coupling", "program": "our DFT code", "known_error": "In our tests on three rock-salt chalcogenides of divalent europium, HSE06's gap was 1 to 1.5 eV narrower than the measured one, and we have no test on its other compounds."}, "notes": ["The least direct gap is taken within one spin.", "With divalent europium this gap depends on the code: VASP's is usually about 0.3 eV narrower than our DFT code's.", "HSE06 with spin–orbit coupling isn't set up here for magnets.", "Coordinates of k are in the reciprocal axes of the conventional cell.", "The remaining notes are on the crystal's structure and ground state.", "r²SCAN can make the volume of a compound of divalent Eu 5% too small.", "r²SCAN can choose the wrong magnetic order in a metal."], "caution": "The crystal's structure or ground state is in some doubt; see the notes after the results.", "structure": {"cell": {"a": 6.019, "b": 9.441, "c": 7.297}, "sites": [["Na", "4c", 0, 0.3242, 0.25], ["Eu", "4a", 0, 0, 0], ["V", "4c", 0, 0.6452, 0.25], ["O", "8f", 0, 0.2517, 0.5581], ["O", "8g", 0.2352, 0.5348, 0.25]], "relaxed_in": "r²SCAN", "starting_structure": "a calculated one from the Open Quantum Materials Database"}, "values": {"band_gap_eV": 1.06, "gap_type": "indirect", "valence_top_at": "zone-boundary point k = (0, 1, 0)", "conduction_bottom_at": "Γ", "least_direct_gap_eV": 1.11, "least_direct_gap_at": "Γ", "band_gap_with_spin_orbit_eV": null}, "ground_state": {"method": "r²SCAN", "program": "our DFT code", "energy_above_hull_meV_per_atom": 18, "band_gap_eV": 0.0, "magnetic_order": "ferromagnetic"}, "notes_on_the_results": {"notes": ["Both edges belong to the majority spin.", "The structure was relaxed as a metal's, since r²SCAN leaves it no gap.", "The remaining notes are on the crystal's structure and ground state.", "r²SCAN puts europium's filled 4f states too high, which often closes a gap, and then makes its magnetic order unreliable. In that functional the crystal's electrons nearly fill whole bands, so the real one may well be a semiconductor."]}, "run_times": {"this_property": ["Our DFT code, HSE06 single point with band energies (14 atoms, 90 k-points, bands at 5 k-points, spin-polarised): 98 s on 16 vCPUs (Intel Xeon)."]}}